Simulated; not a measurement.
{"formula": "UN", "space_group": "Fm-3m", "property": "relaxed structure and ground state", "method": {"name": "LDA", "program": "dft", "in_general": "The crystal is relaxed with density functional theory in a plane-wave PAW code, using LDA, the local density approximation, with spin. DFT starts from a learned potential's guess (PET-MAD or PET-OMat) where that lies near the starting structure, and from the starting structure too where the guess goes far. A few collinear magnetic orders are tried wherever a moment survives, and the relaxation keeps the starting symmetry unless such an order lowers it. All this is at 0 K, for perfectly ordered crystals, without zero-point energy, spin–orbit coupling, a Hubbard U or long-range dispersion forces.", "caveats": ["The moments on uranium are the spins alone, without the orbital moment, which opposes the spin and is usually as large or larger. The real moments on uranium, and their order, may be quite different, and in many such metals they vanish.", "Spin–orbit coupling, which is left out, splits the 5f bands of uranium, and DFT can miss strong correlation in them, so the real states at the Fermi level may be quite different.", "Its PAW files were made for PBE, and in tests two programs' LDA formation energies typically differed by 0.01 eV per atom, and by 0.02 in oxides."]}, "notes": ["The moments on uranium are the spins alone, without the orbital moment, which opposes the spin and is usually as large or larger. The real moments on uranium, and their order, may be quite different, and in many such metals they vanish.", "Uranium has no stable isotope, so this crystal is radioactive."], "caution": "Some of these results are doubtful; see the notes after them.", "structure": {"cell": {"a": 4.786}, "sites": [["U", "4a", 0, 0, 0], ["N", "4b", 0.5, 0.5, 0.5]], "relaxed_in": "LDA", "starting_structure": "a measured one from the Crystallography Open Database", "before_relaxation": {"space_group": "Fm-3m", "cell": {"a": 4.89}, "sites": [["U", "4a", 0, 0, 0], ["N", "4b", 0.5, 0.5, 0.5]]}}, "values": {"volume_Å3_per_atom": 13.7, "density_g_per_cm3": 15.27, "formation_energy_eV_per_atom": -1.469, "band_gap_eV": 0.0, "magnetic_order": "ferromagnetic", "net_spin_moment_μB_per_formula_unit": 1.01, "largest_atomic_spin_moment_μB": 0.82}, "measured": ["Measured at an unlisted temperature: a = 4.890 Å (Monatshefte für Chemie 110, 1109, 1979; COD 1537957). The relaxed volume is 6.2% smaller."], "notes_on_the_results": {"notes": ["Relaxed UN: space group Fm-3m, 2 atoms in the primitive cell, 13.70 Å³ per atom, 15.27 g/cm³", "Neighbours: U has 6 N at 2.39 Å and 12 U at 3.38 Å [UN₆ octahedron]. N has 6 U at 2.39 Å.", "Formation energy: −1.469 eV per atom, from α-U (space group Cmcm) and N₂ molecules.", "Magnetism: ferromagnetic, with a net moment of 1.01 μB per formula unit (μ₀M = 0.430 T). The pairs that N bridges at over 140° are U–N–U at 4.79 Å (180°). The moments within atomic spheres, whose radii are about 0.4 of each atom's shortest bond and so grow with it, are U 0.82, N −0.04 μB.", "This is the lowest state found from 15 collinear starts. On the structure relaxed from parallel spins, rougher runs with fewer k-points give the states these energies in meV per U, by the share of U–U pairs that are opposed: parallel, 0; 1/3 at 3.38 Å and 1/3 at 4.79 Å, +13.7; 1/4 at 3.38 Å and half at 4.79 Å, +16.0; 2/3 at 3.38 Å and none at 4.79 Å (0.6 μB on U), +22; half at 3.38 Å and all at 4.79 Å (0.5 μB on U), +30. With each relaxed and with the full k-points, the best other state of short period lies 22 meV per U higher. An order that turns over less often, as with two layers up and two down, or unevenly, as with one spin in four, lies closer to parallel spins, at +13.4 meV per U with the full k-points, but isn't counted as the best other state. At least one more order whose period is longer than the shortest in its direction lies closer too, and isn't counted either. The list leaves out the state without moments, which lies at +34.", "The fillings of the 5f orbitals in these states weren't compared, so some of the difference between them may not be a coupling of the spins. A test from parallel spins can end in the filling that they have here, and so can't rule that out.", "Band gap (LDA): none, so it is a metal. The density of states at the Fermi level, averaged over about 0.1 eV, is 2.13 per eV per atom. Its spin polarisation is 66%, in favour of the majority spin. Spin–orbit coupling, which is left out, splits the 5f bands of uranium, and DFT can miss strong correlation in them, so the real states at the Fermi level may be quite different."]}, "run_times": {"this_calculation": ["LDA single point, 22 runs: from 1 s (2 atoms, 7×7×7 k-mesh, spin-polarised) to 20 s (8 atoms, 864 k-points, spin-polarised, light settings) on 4 vCPUs (AMD EPYC), summing to 90 s.", "LDA single point, 2 runs (8 atoms, 2,000 k-points, spin-polarised): 21 to 28 s each on 16 vCPUs.", "LDA relaxation, 2 runs (2 atoms, spin-polarised): 8 s (15×15×15 k-mesh, 5 steps) and 14 s (20×20×20 k-mesh, 4 steps) on 4 vCPUs (AMD EPYC).", "LDA relaxation, 3 runs (spin-polarised): from 31 s (8 atoms, 2,000 k-points, 5 steps) to 2.3 min (4 atoms, 4,000 k-points, 6 steps) on 16 vCPUs, summing to 3.5 min.", "LDA single point with band energies (2 atoms, 20×20×20 k-mesh, bands at 232 k-points, spin-polarised): 5 s on 4 vCPUs (AMD EPYC).", "Together these used 76 vCPU-minutes."]}}